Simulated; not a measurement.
{"formula": "SrRh2B2", "space_group": "Fddd", "property": "surface energy and work function", "of": {"face": "(0 1 0)", "termination": "B, with SrRh2 at 0.74 Å beneath it as cut"}, "method": {"name": "r²SCAN on a slab", "program": "dft", "known_error": "In our r²SCAN tests, work functions were 0.2 eV too low on average and up to 0.7 (37 faces of 16 crystals), and five elements' mean surface energies within 21% of measurement; compounds' are untested."}, "notes": ["The surface stress is rough: in our test on one face of a metal, it went from 0.8 to 1.9 N/m with the mesh and the thickness.", "The slab is bare and stoichiometric. A learned potential (PET-OMat) chose its cut and starting positions, from which r²SCAN relaxed it. A reconstruction may have been missed, and no other thickness was tried."], "caution": "The crystal's structure or ground state is in some doubt; see the notes after the results.", "structure": {"origin_choice": 2, "cell": {"a": 6.033, "b": 9.398, "c": 10.639}, "sites": [["Sr", "8a", 0.125, 0.125, 0.125], ["Rh", "16g", 0.125, 0.125, 0.4943], ["B", "16f", 0.125, 0.4533, 0.125]], "relaxed_in": "r²SCAN", "starting_structure": "a measured one from the Crystallography Open Database", "slab": {"atoms": 30, "thickness_A": 14.1, "surface_cell": {"a": 6.03, "b": 6.12, "gamma": 119.6}}}, "values": {"surface_energy_J_per_m2": 1.63, "work_function_eV": 3.83, "tensile_surface_stress_averaged_over_directions_N_per_m": 2.3, "outer_atoms_move_out_from_slab_middle_A": {"B": -0.28}}, "ground_state": {"method": "r²SCAN", "program": "dft", "energy_above_hull_meV_per_atom": 0, "magnetic_order": "none"}, "notes_on_the_results": {"notes": ["The cut breaks 18.7 Sr–B (3.08 to 3.42 Å), 12.5 Rh–B (2.13 Å), 12.5 Sr–Rh (3.07 Å), 6.2 Rh–Rh (2.79 Å) and 6.2 Sr–Sr (3.86 Å) bonds per nm², for the two new faces together.", "The remaining notes are on the crystal's structure and ground state.", "Learned potentials relaxed some other structures of this formula and put them higher, and DFT didn't calculate them, so one may still be lower."]}, "run_times": {"this_property": ["The learned potential PET-OMat, first guess at the structure, which DFT may not use (10 atoms): 8 s on 4 vCPUs (Intel Xeon).", "The learned potential PET-OMat, screening and relaxations of candidate slabs, 3 runs (at most 112 atoms): from 36 s (1 face) to 4.1 min (13 faces) on 16 vCPUs, summing to 5.4 min.", "r²SCAN relaxation in a fixed cell, 3 runs (30 atoms, cell with vacuum, 5 steps): from 34 s (49 k-points) to 37 s (36 k-points) on 16 vCPUs (AMD EPYC), summing to 1.8 min.", "r²SCAN single point, 6 runs: from 16 s (10 atoms, 1,300 k-points) to 51 s (30 atoms, 90 k-points, cell with vacuum) on 16 vCPUs (AMD EPYC), summing to 3.6 min.", "Together these used 2.9 vCPU-hours.", "These runs were for 3 cuts of its faces together."]}}